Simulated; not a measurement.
{"formula": "GdCo2In", "space_group": "Pmma", "property": "orbital make-up of the electronic states", "method": {"name": "r²SCAN, with Löwdin's projections of the states", "program": "our DFT code", "known_error": "In our tests on 61 crystals, our DFT code and VASP agreed within 0.05 eV on a centre and 1 point on a share nine times in ten, but another choice of orbitals often changes a share by 10 to 60% of itself, and typically moves a centre by 0.1 eV, or by 0.3 for an early metal's d and 0.7 for a metal's p."}, "notes": ["Our DFT code projects the states on free atoms' orbitals, made orthogonal by Löwdin's method, and our own script averages over energy, so counts and shares are approximate.", "A shell's centre is the mean energy of the middle 80% of its filled states, over all its element's atoms, and its marks are the means around their 10% and 90% points. Its count includes its share of the bonds, so a formally empty shell has one too.", "r²SCAN puts Gd's filled 4f states about 3 eV too high, and its empty ones too low.", "Energies are from the Fermi level, and states are counted down to −12 eV, or −17 for Gd 5d, In 5s and In 5p. A shell may have gaps between its marks, so its centre is a mean and needn't be a level. Weight in a distant band can pull a mark far out, and the centre too.", "Densities of states are of both spins, and are converged to about 5%, except beside narrow peaks and in dips. Those at the Fermi level are averaged over about 0.1 eV, so beside a steep edge they take in its tail.", "The rest of the states lies in shells that aren't named, such as most elements' outer s, or in no orbital, as between the atoms. Most metals' empty p shells aren't projected on, so their neighbours' counts and shares take in part of that weight.", "The d shell of Gd is wide enough to take in part of the neighbours' states, so its weight in the filled states and at the Fermi level can be too high.", "These states are calculated without spin–orbit coupling, which would split Gd 4f and In 5p.", "The remaining notes are on the crystal's structure and ground state.", "r²SCAN puts the magnetic metals Cr, Fe and Co too low in energy beside many of their compounds, so one that has been made can seem unstable, most of all where that element is among its competing phases.", "r²SCAN can give a metal moments that are too large, or that the real one lacks, and can choose the wrong order."], "values": {"filled_shells": {"Gd 5d": {"electrons_per_atom": 2.4, "centre_eV": -2.51, "lower_mark_eV": -5.8, "upper_mark_eV": -0.5}, "Gd 4f": {"electrons_per_atom": 7.0, "centre_eV": -5.37, "lower_mark_eV": -5.4, "upper_mark_eV": -5.3}, "Co 3d": {"electrons_per_atom": 7.7, "centre_eV": -2.78, "lower_mark_eV": -4.4, "upper_mark_eV": -1.1}, "In 5s": {"electrons_per_atom": 1.2, "centre_eV": -6.1, "lower_mark_eV": -7.9, "upper_mark_eV": -2.6}, "In 5p": {"electrons_per_atom": 2.3, "centre_eV": -2.65, "lower_mark_eV": -5.9, "upper_mark_eV": -0.7}}, "states_at_the_fermi_level_per_eV_per_atom": 0.6, "mean_states_per_eV_per_atom_in_ranges_from_the_fermi_level": {"−1.5 to 0 eV": 0.67, "−0.3 to 0 eV": 0.55, "0 to 0.3 eV": 0.71, "0 to 1.5 eV": 0.99}, "shares_at_the_fermi_level_percent": {"Co 3d": 55, "Gd 5d": 23, "In 5p": 12, "In 5s": 1, "Gd 4f": 1, "the rest": 8}, "states_at_the_fermi_level_per_eV_per_atom_of_its_element": {"Gd 5d": 0.55, "Gd 4f": 0.02, "Co 3d": 0.67, "In 5s": 0.028, "In 5p": 0.28}}, "structure": {"cell": {"a": 5.023, "b": 4, "c": 7.334}, "sites": [["Gd", "2e", 0.25, 0, 0.2902], ["Co", "2b", 0, 0.5, 0], ["Co", "2e", 0.25, 0, 0.9185], ["In", "2f", 0.25, 0.5, 0.6503]], "relaxed_in": "r²SCAN", "starting_structure": "a calculated one from the Open Quantum Materials Database"}, "ground_state": {"method": "r²SCAN", "program": "our DFT code", "energy_above_hull_meV_per_atom": 38, "magnetic_order": "antiferromagnetic"}, "notes_on_the_results": {"notes": ["Within 1.5 eV of the Fermi level the density of states, per eV and atom and averaged over about 0.1 eV, is highest (1.49) at the upper end of that range. Within 1.5 eV of the Fermi level it is lowest (0.51) at −0.25 eV."]}, "run_times": {"this_property": ["Our DFT code, r²SCAN single point with density of states (16 atoms, 189 k-points, 1,040-point k-mesh for the density of states, spin-polarised): 77 s on 16 vCPUs (AMD EPYC)."]}}